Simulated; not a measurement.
{"formula": "In2Ga", "space_group": "C2/m", "property": "orbital make-up of the electronic states", "method": {"name": "r²SCAN, with Löwdin's projections of the states", "program": "our DFT code", "known_error": "In our tests on 61 crystals, our DFT code and VASP agreed within 0.05 eV on a centre and 1 point on a share nine times in ten, but another choice of orbitals often changes a share by 10 to 60% of itself, and typically moves a centre by 0.1 eV, or by 0.3 for an early metal's d and 0.7 for a metal's p."}, "notes": ["Our DFT code projects the states on free atoms' orbitals, made orthogonal by Löwdin's method, and our own script averages over energy, so counts and shares are approximate.", "A shell's centre is the mean energy of the middle 80% of its filled states, over all its element's atoms, and its marks are the means around their 10% and 90% points. Its count includes its share of the bonds, so a formally empty shell has one too.", "Energies are from the Fermi level, and states are counted down to −17 eV. A shell may have gaps between its marks, so its centre is a mean and needn't be a level. Weight in a distant band can pull a mark far out, and the centre too.", "Densities of states are of both spins, and are converged to about 5%, except beside narrow peaks and in dips. Those at the Fermi level are averaged over about 0.1 eV, so beside a steep edge they take in its tail.", "The rest of the states lies in shells that aren't named, such as most elements' outer s, or in no orbital, as between the atoms.", "These states are calculated without spin–orbit coupling, which would split In 5p."], "caution": "The crystal's structure or ground state is in some doubt; see the notes after the results.", "values": {"filled_shells": {"In 5s": {"electrons_per_atom": 1.2, "centre_eV": -4.76, "lower_mark_eV": -8.8, "upper_mark_eV": -1.1}, "In 5p": {"electrons_per_atom": 1.7, "centre_eV": -3.68, "lower_mark_eV": -8.2, "upper_mark_eV": -0.6}, "Ga 4s": {"electrons_per_atom": 1.4, "centre_eV": -4.97, "lower_mark_eV": -9.1, "upper_mark_eV": -1.1}, "Ga 4p": {"electrons_per_atom": 1.7, "centre_eV": -3.7, "lower_mark_eV": -8.4, "upper_mark_eV": -0.6}}, "states_at_the_fermi_level_per_eV_per_atom": 0.38, "mean_states_per_eV_per_atom_in_ranges_from_the_fermi_level": {"−1.5 to 0 eV": 0.43, "−0.3 to 0 eV": 0.38, "0 to 0.3 eV": 0.41, "0 to 1.5 eV": 0.41}, "shares_at_the_fermi_level_percent": {"In 5p": 47, "Ga 4p": 22, "In 5s": 18, "Ga 4s": 11, "the rest": 2}, "states_at_the_fermi_level_per_eV_per_atom_of_its_element": {"In 5s": 0.1, "In 5p": 0.27, "Ga 4s": 0.12, "Ga 4p": 0.25}}, "structure": {"cell": {"a": 5.566, "b": 3.213, "c": 8.176, "beta": 102.49}, "sites": [["In", "4i", 0.4359, 0, 0.3092], ["Ga", "2a", 0, 0, 0]], "relaxed_in": "r²SCAN", "starting_structure": "a calculated one from the Alexandria database"}, "ground_state": {"method": "r²SCAN", "program": "our DFT code", "energy_above_hull_meV_per_atom": 82, "magnetic_order": "none"}, "notes_on_the_results": {"notes": ["Within 1.5 eV of the Fermi level the density of states, per eV and atom and averaged over about 0.1 eV, is highest (0.51) at −0.65 eV. Within 1.5 eV of the Fermi level it is lowest (0.37) at −0.05 eV.", "The remaining notes are on the crystal's structure and ground state.", "The crystal's relaxation moved far from the starting structure.", "The crystal's structure is within 0.1 Å of space group R-3m.", "Started from a learned potential's guess instead, DFT relaxes the crystal into another form, with space group P-3m1 and 24.29 Å³ per atom, which is 18 meV per atom lower.", "Another structure of this formula, one from Alexandria in space group I4/mcm, lies 25 meV per atom below the crystal."]}, "run_times": {"this_property": ["Our DFT code, r²SCAN single point with density of states (3 atoms, 845 k-points, 5,184-point k-mesh for the density of states): 13 s on 16 vCPUs (Intel Xeon)."]}}